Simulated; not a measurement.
{"formula": "BaYAgSe3", "space_group": "P2_1/m", "property": "refractive index and optical absorption", "method": {"name": "r²SCAN+rVV10 by independent particles, moved to HSE06's gap, without excitons, local fields, phonons or spin–orbit coupling", "program": "dft", "known_error": "In our tests on 54 crystals with direct gaps over 1.2 eV, it missed the refractive index measured below the gap by 3% on average, while Abbe numbers were about a quarter too high, and absorption near the edge was often only half the measured."}, "notes": ["The onsets share the error of HSE06's gap. In our tests on 80 compounds of Cu or Ag, HSE06 missed the measured gap by 0.35 eV on average, and was usually too narrow.", "Coordinates of k are in the reciprocal axes of the conventional cell.", "The remaining notes are on the crystal's structure and ground state.", "r²SCAN+rVV10 puts Cu's and Ag's filled d levels too high, so such a compound's gap is typically 0.6 to 1.1 eV too narrow, and can close."], "caution": "Some of these results are doubtful; see the notes after them.", "structure": {"cell": {"a": 8.602, "b": 4.232, "c": 9.459, "beta": 105.95}, "sites": [["Ag", "2e", 0.0858, 0.25, 0.0883], ["Ba", "2e", 0.207, 0.25, 0.7493], ["Y", "2e", 0.6787, 0.25, 0.6587], ["Se", "2e", 0.1033, 0.25, 0.3721], ["Se", "2e", 0.5503, 0.25, 0.3448], ["Se", "2e", 0.7471, 0.25, 0.9718]], "relaxed_in": "r²SCAN+rVV10", "starting_structure": "a calculated one from the Alexandria database"}, "values": {"refractive_index_at_long_wavelengths": 2.51, "electronic_permittivity": 6.32, "refractive_index_at_589_nm": 2.75, "refractive_index_at_589_nm_by_polarisation": {"at 37° from a": 2.69, "at 53° from c": 2.75, "along b": 2.79}, "birefringence_at_long_wavelengths": 0.037, "birefringence_at_589_nm": 0.101, "abbe_number": null, "onset_of_direct_absorption_at_1_per_μm_eV": 2.32, "onset_above_band_gap_eV": 0.62, "onset_of_direct_absorption_at_10_per_μm_eV": 3.37, "direct_absorption_at_589_nm_per_μm": 0.16, "efficiency_of_an_ideal_solar_cell_0.5_μm_thick_by_direct_absorption_percent": 12.3}, "ground_state": {"method": "r²SCAN+rVV10", "program": "dft", "energy_above_hull_meV_per_atom": 8, "magnetic_order": "none"}, "notes_on_the_results": {"notes": ["Every transition is moved up by 0.48 eV, which makes the least direct gap 1.79 eV, as in HSE06. The band gap in HSE06 is 1.70 eV, and without phonons nothing is absorbed between the two.", "The transition across r²SCAN+rVV10's least direct gap, at the zone-boundary point k = (0, 0, 0.5), is weak: its Kane energy 2|p|²/m is 0.02 eV, as a mean over polarisations. The first transition at that point whose mean Kane energy is 1 eV or more lies 1.35 eV higher.", "Direct absorption that is under 1 per μm, but can still matter in a thick piece, begins at the least direct gap of 1.79 eV.", "Some polarisation reaches 1 per μm at 2.14 eV, and at 2.74 eV all of them do, a spread of 0.60 eV. The first polarisation lies along b and the last at 19° from c, 90° apart.", "Up to 9 eV, the mean ε₂, smoothed by 0.1 eV, has peaks of 7.9 at 4.2 eV and 8.2 at 5.9 eV.", "Light of 589 nm lies above the direct gap, so the index there is the real part of a complex one, which we haven't tested and which can change fast with the wavelength. The mean index rises by 0.1735 from 656 to 486 nm, for an Abbe number of 10.1, which doesn't count, since the crystal absorbs at or near those wavelengths.", "Sunlight (AM1.5G) offers 22.5 mA/cm² above the band gap of 1.70 eV, of which a film 500 nm thick on a mirror, with no reflection at its front, absorbs 9.7 by direct transitions. With only the radiative loss of a perfect absorber with that gap, a film's efficiency would be 12.3%.", "The remaining notes are on the crystal's structure and ground state.", "The crystal lies 8 meV per atom above another structure of this formula, a measured one (COD 1509225) in space group Cmcm."]}, "run_times": {"this_property": ["HSE06 single point with band energies (12 atoms, 48 k-points, bands at 2 k-points): 41 s on 16 vCPUs (AMD EPYC).", "r²SCAN+rVV10 single point with independent-particle optics, 2 runs (12 atoms, 48 k-points): 37 s (1 k-point for the optics, 39 empty bands) and 19 min (80 empty bands, k·p interpolation between the k-points) on 4 vCPUs (AMD EPYC).", "Together these used 88 vCPU-minutes."]}}